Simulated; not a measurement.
{"property": "how strain changes a hop's barrier", "host": "cuprite Cu2O", "formula": "Cu2O", "defect": "an interstitial P", "symbol": "P_i", "method": "Plane-wave PAW DFT, in a supercell of 120 sites with one k-point away from Γ, Gaussian smearing of 0.01 eV and no symmetry, at 0 K and without vibrations, dispersion or spin–orbit coupling. The starts are the lowest form and the highest saddle of the lowest path for long-range travel that a search with elastic bands had found in r²SCAN, without strain and with an older build. r²SCAN relaxed the atoms to 0.005 eV/Å without strain, and to 0.01 at each strain of the series. The saddle, to twice those forces, came from a minimum-mode search that tested its curvature and order once but not its ends, and was mostly followed by relaxations across that mode and our own Newton steps along it. HSE06, PBEsol and DD-r²SCAN each moved the atoms again, without strain. Each method has its own lattice and elastic constants, and its cutoff's middle is 570 eV in r²SCAN, 510 eV in HSE06, 510 eV in PBEsol and 570 eV in DD-r²SCAN. DD-r²SCAN is a dielectric-dependent global hybrid on r²SCAN, whose 12.1% of exact exchange is the inverse of r²SCAN's optical permittivity. Each relaxed cell was searched for lower electronic states. A strained one starts from the unstrained structure and magnetic order, so another form may come lower under strain. Dipoles come from the stress less the perfect supercell's, averaged over the defect's own symmetry. Charged formation energies have Kumagai and Oba's correction, with r²SCAN's static permittivity and its slope in the strain. Their dipoles take the band edge's own slope, in place of the program's estimated offset. A barrier is a plain difference of energies.", "known_error": "This kind missed its check against measurements. The main methods missed five measured migration volumes, all small, by 93% of their mean size on average. Only one was in a host with a gap, germanium, where r²SCAN has the right sign but over twice the size. No saddle's anisotropy was checked. A migration volume can depend on the supercell's size, mostly in oxides and Ge. In r²SCAN a larger supercell changed 13 of 77 migration volumes by over 10% and 0.5 Å³, with a median of 19% among those. Ten of them were among the 32 in oxides, and two among the five in Ge.", "definitions": "Strain and stress are positive in tension. The conventional cell's a lies along x and its b in the plane of x and y, and tensors are listed as xx, yy, zz, yz, xz and xy. The elastic dipole is minus the formation energy's slope in the strain, with the atoms' chemical potentials fixed. The relaxation volume is that energy's slope in the pressure, where 1 Å³ is 6.24 meV/GPa. It's the crystal's change of volume at a fixed number of sites. An atom's listed neighbours are only its nearest, and may leave out bonds that are over about a tenth longer. A charged defect's values depend on where its electrons go, and have the Fermi level tied to the valence band's top unless they name the conduction band. Where a strain splits either edge, dipoles and slopes take its mean. The barrier is the saddle's energy over the lowest form's, which needn't lie beside it, and leaves out the defect's formation. The migration dipole is the saddle's less the mean over the lowest form's orientations, and a positive migration volume means that pressure raises the barrier. Under biaxial strain the crystal is a film on the named plane with a free face, and under uniaxial stress a bar along the named direction with free sides, both by linear elasticity. Slopes are for the printed orientation under each equivalent plane or direction. The series takes at each sign the one that lowers the energy most, as if the defect could turn, and does so for the form and the saddle separately, so it gives the easiest copy of this hop, which needn't be enough for long-range travel. The barrier's slopes hold only while a strain splits the lowest form's orientations by less than kT.", "notes": ["Another path's top lay within 0.15 eV of this saddle, and could come lower under strain.", "This charge needn't be the stable one at a given Fermi level.", "HSE06 has no value for the saddle, since its run didn't finish.", "DD-r²SCAN has no value for the saddle, since its run didn't finish."], "host_crystal": {"space_group": "Pn-3m", "a_b_c_Å": {"r²SCAN": [4.247, 4.247, 4.247], "HSE06": [4.282, 4.282, 4.282], "PBEsol": [4.224, 4.224, 4.224], "DD-r²SCAN": [4.249, 4.249, 4.249]}, "volume_per_atom_Å3": {"r²SCAN": 12.77, "HSE06": 13.08, "PBEsol": 12.56, "DD-r²SCAN": 12.78}, "bulk_modulus_GPa": {"r²SCAN": 128, "HSE06": 114, "PBEsol": 132, "DD-r²SCAN": 126}, "elastic_constants_in_r²SCAN_GPa": {"C11": 140, "C12": 122, "C44": 6}, "band_gap_eV": {"r²SCAN": 0.79, "HSE06": 1.97, "PBEsol": 0.56, "DD-r²SCAN": 1.83}, "gap_under_pressure_meV_per_GPa": {"r²SCAN": 18.2, "HSE06": 23.9, "PBEsol": 18.3, "DD-r²SCAN": 20.7}}, "lowest_form": {"charge": 1, "net_spin_μB": 0, "structure_in_r²SCAN": {"point_group_within_0.1_Å": "1", "in_words": "One P has 1 O at 1.60 Å and 4 Cu at 2.08 to 2.30 Å, and lies 0.53 Å from a site of O, which in the perfect crystal has 4 neighbours at a mean 1.84 Å. One O lies between the sites, with 1 P at 1.60 Å and 2 Cu at 1.97 to 2.06 Å. One Cu has 2 O at 1.92 to 1.97 Å, 1 P at 2.30 Å, 1 Cu at 2.41 Å and 2 Cu at 2.60 to 2.67 Å, and lies 0.74 Å from a site of Cu, which in the perfect crystal has 2 neighbours at a mean 1.84 Å. The host's other largest moves are Cu by 0.71 Å, Cu by 0.53 Å, Cu by 0.49 Å and O by 0.45 Å.", "nearest_atoms_Å": ["O -0.78 0.15 -0.46", "Cu 0.14 0.33 1.28", "P 0.64 -0.48 -0.82", "O -1.25 1.47 1.96", "Cu -2.40 0.35 -1.71", "Cu 2.01 0.68 -1.88", "Cu 0.12 -2.48 -1.43", "Cu 1.48 -1.88 0.60", "Cu 1.99 0.27 2.81", "Cu -0.18 -1.79 2.76", "O 3.26 1.65 -2.83"]}, "Bader_charges_and_volumes_in_r²SCAN": "P +0.68 e and 13.7 Å³; O -1.37 e and 11.9 Å³; Cu +0.55 e and 12.0 Å³; the perfect host's Cu +0.57 e and 13.9 Å³; the perfect host's O -1.15 e and 10.5 Å³", "elastic_dipole_eV": {"r²SCAN": [9.1, 9.7, 10.0, 0.1, -0.2, 0.2], "HSE06": [11.5, 12.7, 11.9, 0.1, -0.6, 0.3], "PBEsol": [8.6, 9.0, 9.3, 0.0, 0.1, -0.1], "DD-r²SCAN": [10.4, 11.3, 11.2, 0.1, -0.3, 0.4]}, "relaxation_volume_Å3": {"r²SCAN": 12.0, "HSE06": 16.9, "PBEsol": 10.9, "DD-r²SCAN": 13.9}, "relaxation_volume_with_the_Fermi_level_at_the_conduction_band_Å3": {"r²SCAN": 14.9, "HSE06": 20.8, "PBEsol": 13.8, "DD-r²SCAN": 17.2}}, "saddle": {"charge": 1, "net_spin_μB": 0, "structure_in_r²SCAN": {"point_group_within_0.1_Å": "1", "in_words": "One P has 1 O at 1.76 Å and 2 Cu at 2.14 to 2.27 Å, and lies 0.73 Å from a site of Cu, which in the perfect crystal has 2 neighbours at a mean 1.84 Å. One Cu lies between the sites, with 1 O at 1.95 Å, 1 P at 2.14 Å, 4 Cu at 2.35 to 2.52 Å and 2 Cu at 2.75 Å. One Cu lies between the sites, with 2 O at 1.96 to 1.98 Å, 1 P at 2.27 Å, 1 Cu at 2.41 Å and 2 Cu at 2.73 Å. A site of Cu, which in the perfect crystal has 2 neighbours at a mean 1.84 Å, is empty, with 2 O at 1.65 to 1.71 Å from its middle. The host's other largest moves are Cu by 0.63 Å, Cu by 0.63 Å, O by 0.61 Å and O by 0.54 Å.", "nearest_atoms_Å": ["Cu 0.33 -1.08 -1.29", "P 1.44 0.54 -0.45", "Cu -0.57 0.20 0.54", "O -0.25 1.28 2.17", "O -2.34 -0.62 0.36", "O 2.41 -0.54 0.54", "O -0.34 -2.77 -2.01", "Cu 0.94 -2.05 -3.35", "Cu -1.79 -2.00 -0.83", "Cu 2.79 -1.58 -1.13", "Cu 0.88 2.41 1.23", "Cu 1.17 -1.74 1.36", "Cu -1.15 0.42 -3.06", "Cu 0.83 -3.77 -0.97", "Cu 3.53 0.46 1.59", "O 4.44 1.67 2.60"]}, "Bader_charges_and_volumes_in_r²SCAN": "P +0.48 e and 14.3 Å³; Cu +0.23 e and 12.2 Å³; Cu +0.60 e and 12.2 Å³", "elastic_dipole_eV": {"r²SCAN": [5.4, 3.5, 4.2, 1.0, 0.6, 1.6], "PBEsol": [2.7, 1.3, 0.9, 1.1, 0.5, 1.4]}, "relaxation_volume_Å3": {"r²SCAN": 5.5, "PBEsol": 2.0}, "relaxation_volume_with_the_Fermi_level_at_the_conduction_band_Å3": {"r²SCAN": 8.4, "PBEsol": 5.0}}, "hop": {"largest_moves_between_its_ends": "P by (0.9, -1.9, 2.3) Å, O by (-1.1, 0.3, 1.2) Å and Cu by (-0.7, 0.5, -0.6) Å", "barrier_eV": {"r²SCAN": 1.44, "PBEsol": 1.13}, "migration_dipole_eV": {"r²SCAN": [-4.2, -6.1, -5.3, 1.0, 0.6, 1.6], "PBEsol": [-6.2, -7.6, -8.0, 1.1, 0.5, 1.4]}, "migration_volume_Å3": {"r²SCAN": -6.5, "PBEsol": -8.9}, "slopes_of_the_barrier": {"meV_per_%_of_biaxial_strain": {"(0 0 1)": {"r²SCAN": 9, "PBEsol": -2}, "(0 1 0)": {"r²SCAN": -11, "PBEsol": 9}, "(1 0 0)": {"r²SCAN": 41, "PBEsol": 47}}, "meV_per_%_of_strain_under_uniaxial_stress": {"[1 1 0]": {"r²SCAN": -23, "PBEsol": -25}, "[1 0 1]": {"r²SCAN": -12, "PBEsol": -8}, "[1 0 -1]": {"r²SCAN": 8, "PBEsol": 10}, "[1 -1 0]": {"r²SCAN": 27, "PBEsol": 24}, "[0 1 1]": {"r²SCAN": -7, "PBEsol": -12}, "[0 1 -1]": {"r²SCAN": 24, "PBEsol": 25}}}, "classical_rates_with_an_assumed_prefactor_of_1e13_per_s": {"at_400_°C": {"log10_of_hops_per_s": {"r²SCAN": 2.2, "PBEsol": 4.6}, "factor_at_1_GPa_of_pressure": {"r²SCAN": 2.0, "PBEsol": 2.6}, "range_of_the_methods_in_decades": 2.3}}}, "agreement_of_the_methods": "Each of the defect's volumes and slopes has 2 to 4 methods. Of the 14 that aren't close to zero, they differ on the sign of 2 (the biaxial slope for the barrier on (0 0 1) and the biaxial slope for the barrier on (0 1 0)), and their range is a median 35% of the largest size.", "series_in_r²SCAN": {"hydrostatic_pressure": {"volume_change_%": [-1.5, 0.0, 1.5], "pressure_GPa": [1.99, 0.0, -1.85], "lowest_form": {"mean_distance_from_P_to_its_1_nearest_O_Å": [1.597, 1.599, 1.6]}, "saddle": {"mean_distance_from_P_to_its_1_nearest_O_Å": [1.762, 1.756, 1.751]}, "barrier_eV": [1.352, 1.438, 1.508]}, "biaxial_strain_on_(0 0 1)_unless_another_is_named": {"strain_%": [-2.0, -1.0, 0.0, 1.0, 2.0], "stress_GPa": [-0.95, -0.48, 0.0, 0.48, 0.97], "volume_change_per_unit_strain": 0.25, "lowest_form": {"plane": ["(0 0 1)", "(0 0 1)", null, "(1 0 0)", "(1 0 0)"], "mean_distance_from_P_to_its_1_nearest_O_Å": [1.6, 1.599, 1.599, 1.6, 1.601]}, "saddle": {"plane": ["(1 0 0)", "(1 0 0)", null, "(0 1 0)", "(0 1 0)"], "mean_distance_from_P_to_its_1_nearest_O_Å": [1.753, 1.754, 1.756, 1.749, 1.743]}, "barrier_eV": [1.392, 1.412, 1.438, 1.442, 1.446]}, "uniaxial_stress_along_[1 1 0]_unless_another_is_named": {"strain_%": [-1.0, 0.0, 1.0], "stress_GPa": [-0.2, 0.0, 0.2], "volume_change_per_unit_strain": 0.05, "lowest_form": {"direction": ["[1 -1 0]", null, "[0 1 1]"], "mean_distance_from_P_to_its_1_nearest_O_Å": [1.6, 1.599, 1.599]}, "saddle": {"direction": ["[1 -1 0]", null, "[1 1 0]"], "mean_distance_from_P_to_its_1_nearest_O_Å": [1.758, 1.756, 1.761]}, "barrier_eV": [1.417, 1.438, 1.42]}}, "run_times": ["r²SCAN relaxation and search for lower states of the perfect supercell, in the DFT code (120 atoms): 319 s on 8 vCPUs (AMD EPYC).", "r²SCAN relaxation and search for lower states, in the DFT code (121 atoms): 637 s on 8 vCPUs (AMD EPYC).", "r²SCAN relaxations and searches for lower states under strain of the perfect supercell, in the DFT code, 7 runs (120 atoms): 534 to 1,272 s each on 8 vCPUs (AMD EPYC).", "r²SCAN relaxations and searches for lower states under strain, in the DFT code (121 atoms): 7,377 s on 8 vCPUs (Intel Xeon).", "r²SCAN saddle search and search for lower states, in the DFT code (121 atoms): 4,666 s on 8 vCPUs (Intel Xeon).", "r²SCAN saddle searches and searches for lower states under strain, in the DFT code (121 atoms): 5,891 s on 8 vCPUs (AMD EPYC).", "HSE06 relaxation and search for lower states of the perfect supercell, in the DFT code (120 atoms): 37 s on one H200.", "HSE06 relaxation and search for lower states, in the DFT code (121 atoms): 57 s on one H100.", "HSE06 saddle search and search for lower states, in the DFT code, 2 runs (121 atoms): 344 to 373 s each on one H100.", "PBEsol relaxation and search for lower states of the perfect supercell, in the DFT code (120 atoms): 108 s on 8 vCPUs (AMD EPYC).", "PBEsol relaxation and search for lower states, in the DFT code (121 atoms): 115 s on 8 vCPUs (AMD EPYC).", "PBEsol saddle search and search for lower states, in the DFT code (121 atoms): 167 s on 8 vCPUs (AMD EPYC).", "DD-r²SCAN relaxation and search for lower states of the perfect supercell, in the DFT code (120 atoms): 50 s on one H100.", "DD-r²SCAN relaxation and search for lower states, in the DFT code (121 atoms): 119 s on one H100.", "DD-r²SCAN saddle search and search for lower states, in the DFT code, 2 runs (121 atoms): 321 to 371 s each on one H100."]}